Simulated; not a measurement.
{"formula": "Cs2LiTlBr5", "space_group": "Cmc2_1", "property": "orbital make-up of the electronic states", "method": {"name": "r²SCAN+rVV10, with Löwdin's projections of the states", "program": "our DFT code", "known_error": "In our tests on 61 crystals, our DFT code and VASP agreed within 0.05 eV on a centre and 1 point on a share nine times in ten, but another choice of orbitals often changes a share by 10 to 60% of itself, and typically moves a centre by 0.1 eV, or by 0.3 for an early metal's d and 0.7 for a metal's p."}, "notes": ["Our DFT code projects the states on free atoms' orbitals, made orthogonal by Löwdin's method, and our own script averages over energy, so counts and shares are approximate.", "A shell's centre is the mean energy of the middle 80% of its filled states, over all its element's atoms, and its marks are the means around their 10% and 90% points. Its count includes its share of the bonds, so a formally empty shell has one too.", "Energies are from the Fermi level, and states are counted down to −17 eV. A shell may have gaps between its marks, so its centre is a mean and needn't be a level. Weight in a distant band can pull a mark far out, and the centre too.", "Densities of states are of both spins, and are converged to about 5%, except beside narrow peaks and in dips. Those at the Fermi level are averaged over about 0.1 eV, so beside a steep edge they take in its tail.", "The empty d shell of Cs isn't projected on, though those of Ca, Sr and Ba are. So the other atoms' figures take in part of that weight, and can read up to about a fifth higher than they would beside one of those three.", "The rest of the states lies in shells that aren't named, such as most elements' outer s, or in no orbital, as between the atoms. Most metals' empty p shells aren't projected on, so their neighbours' counts and shares take in part of that weight.", "These states are calculated without spin–orbit coupling, which would split Br 4p, Cs 5p and Tl 6p."], "caution": "The crystal's structure or ground state is in some doubt; see the notes after the results.", "values": {"filled_shells": {"Cs 5p": {"electrons_per_atom": 6.0, "centre_eV": -7.5, "lower_mark_eV": -7.7, "upper_mark_eV": -7.3}, "Tl 6s": {"electrons_per_atom": 1.5, "centre_eV": -5.15, "lower_mark_eV": -8.0, "upper_mark_eV": -0.4}, "Tl 6p": {"electrons_per_atom": 1.2, "centre_eV": null, "lower_mark_eV": null, "upper_mark_eV": -1.9}, "Br 4p": {"electrons_per_atom": 5.6, "centre_eV": -2.1, "lower_mark_eV": -3.7, "upper_mark_eV": -1.4}}, "states_at_the_fermi_level_per_eV_per_atom": 0.09, "mean_states_per_eV_per_atom_in_ranges_from_the_fermi_level": {"−1.5 to 0 eV": 0.47, "−0.3 to 0 eV": 0.1, "0 to 0.3 eV": 0.088, "0 to 1.5 eV": 0.074}, "shares_at_the_fermi_level_percent": {"Br 4p": 55, "Tl 6s": 36, "Tl 6p": 5, "the rest": 4}, "states_at_the_fermi_level_per_eV_per_atom_of_its_element": {"Tl 6s": 0.29, "Tl 6p": 0.04, "Br 4p": 0.089}}, "structure": {"cell": {"a": 5.221, "b": 19.415, "c": 12.843}, "sites": [["Cs", "4a", 0, 0.1152, 0], ["Cs", "4a", 0, 0.1215, 0.3667], ["Li", "4a", 0, 0.2331, 0.6203], ["Tl", "4a", 0, 0.4196, 0.2224], ["Br", "4a", 0, 0.0536, 0.6642], ["Br", "4a", 0, 0.3019, 0.0529], ["Br", "4a", 0, 0.3032, 0.349], ["Br", "4a", 0, 0.3502, 0.6815], ["Br", "4a", 0, 0.4997, 0.4125]], "relaxed_in": "r²SCAN+rVV10", "starting_structure": "a calculated one from the Alexandria database"}, "ground_state": {"method": "r²SCAN+rVV10", "program": "our DFT code", "energy_above_hull_meV_per_atom": 97, "magnetic_order": "none"}, "notes_on_the_results": {"notes": ["Part of Tl 6p lies far down, among the s bands, which pull its lower mark down to −15.1 eV, and can pull its centre too, which comes out at −5.74 eV, so neither is given as a value.", "Within 1.5 eV of the Fermi level the density of states, per eV and atom and averaged over about 0.1 eV, is highest (2.38) at −1.45 eV. It stays above half of that from −2.68 to −1.27 eV, which reaches beyond those 1.5 eV. Within 1.5 eV of the Fermi level it is lowest (0.000) at the upper end of that range.", "The remaining notes are on the crystal's structure and ground state.", "Started from a learned potential's guess instead, DFT relaxes the crystal into another form, with space group Cmc2_1 and 35.65 Å³ per atom, which is 4 meV per atom lower."]}, "run_times": {"this_property": ["Our DFT code, r²SCAN+rVV10 single point with density of states (18 atoms, 147 k-points, 845-point k-mesh for the density of states): 3.6 min on 16 vCPUs (Intel Xeon)."]}}